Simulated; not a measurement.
{"film": "amorphous La₂Hf₂O₇", "guest": "Ru", "charge": "+1", "method": "Plane-wave PAW DFT in our DFT code, at Γ, in fixed periodic cells with one added atom of the guest. Many starts were proposed by a learned potential, and r²SCAN found every structure here, with a cutoff of 330 eV, coarse grids and a held total spin. Energies are single points at those structures, with a free spin and the program's search for lower electronic states, in r²SCAN, r²SCAN+rVV10 and PBEsol at 570 eV, and in HSE06 and DD-PBE0 at 510 eV. (The cutoffs are smooth, and the program's warnings quote their upper ends, 10% higher.) Another method may prefer another site, spin or path than r²SCAN's. DD-PBE0 is PBE0 with 1/ε∞ of exact exchange, here 0.24. A full shell with a wide gap was tested for a magnetic state only in r²SCAN. There is no spin–orbit coupling, and no thermal or zero-point term. A cell's highest filled and lowest empty Kohn–Sham levels are given where they lie at the guest, shifted for its images, which can put them outside the gap.", "cells": "The film is modelled by 6 periodic cells, with no surface, which were chosen from 8 for a low energy and a wide gap. First the learned potential PET-MAD-S 1.6 quenched them from the melt at a median rate of about 80 K/ps, with springs to keep hot anions from pairing. r²SCAN, in an earlier build of our DFT code, then aged each by keeping whichever of over 100 local disturbances lowered it, and r²SCAN+rVV10 relaxed it to zero stress. This record uses 2 of them.", "check_against_measurements": "This film and charge haven't been checked. In the method's main check, which it missed, singly charged ions' barriers in SiO₂ and As₂Se₃ were about a quarter too low. Six looser comparisons were from 56% too low to 31% too high, and four disputed or doubtful measurements were missed by factors of 2 to 9.", "known_errors": "Cells' barriers scatter by a median 21% of their mean. A missed chain leaves a barrier too high, and a missed site too low. Searched twice as hard from another seed, 11 barriers under 2.8 eV moved by a mean of 7% (37% at worst). Higher ones are usually too high: 11 moved by a mean of 12% (39% at worst), mostly downwards. The RPA, at r²SCAN's structures, differed from 113 full shells' barriers by a mean of 4%, and VASP's r²SCAN from 14 barriers by 1%. In cells four times as large, 9 barriers at charge +1 moved by a mean of 1.4%, and 3 other saddles weren't found again. Real films have rarer and deeper traps, and other defects, than a few small cells do.", "film_alone": {"atoms_in_a_cell": {"Hf": 20, "La": 20, "O": 70}, "density_g_per_cm3": 7.73, "r²SCAN_permittivity_at_Γ_as_a_median_of_three_cells": {"static": 21.91, "optical": 4.13}, "gap_at_Γ_eV": {"r²SCAN": 4.1, "r²SCAN+rVV10": 4.03, "PBEsol": 3.6, "HSE06": 5.19, "DD-PBE0": 5.84}}, "definitions": "A cell's barrier is the highest top on the lowest chain of hops found that takes the guest from its lowest site to a site at least 10 Å away, and counts from the lowest site. The search, in r²SCAN, pulled the guest from the low sites in many directions, ran elastic bands between some of them, converged the saddles that mattered, and relaxed to both sides of each. The other methods were run only at the first site and r²SCAN's one or two highest tops, so they can miss their own highest. It's that atom's own barrier, with no field and no other defect. The charge is the whole cell's, and the barrier has no correction for its images. The film's strain energy is that of its atoms as they stand, with the guest taken away, over the untouched film. Its lasting change compares the last site with the first, each emptied and relaxed. Two of the film's atoms count as bonded up to 0.33 Å over their covalent radii's sum, unless both are Si, Ge, B or P and they share two or more N, O or C neighbours. A bond is listed as broken or made only if their distance also changes by over 0.5 Å, and a metal's contacts with metals, Si or Ge aren't listed.", "mean_barrier_eV": {"r²SCAN": 2.23, "r²SCAN+rVV10": 2.23, "PBEsol": 2.01, "HSE06": 2.27, "DD-PBE0": 2.28}, "methods_spread_percent_of_r²SCAN's": 12, "methods_agree_on_the_cells'_order": true, "rates": {"about": "log₁₀ of the rate a second of such a move, from each method's mean barrier, with an assumed prefactor of 10¹³ a second, no field, and the film and the charge unchanged. An error of 0.2 eV is 1.5 powers of ten at 400 °C.", "100 °C": {"r²SCAN": -17.1, "r²SCAN+rVV10": -17.1, "PBEsol": -14.1, "HSE06": -17.7, "DD-PBE0": -17.8, "r²SCAN's_slowest_and_fastest_cells": [-20.8, -13.4]}, "400 °C": {"r²SCAN": -3.7, "r²SCAN+rVV10": -3.7, "PBEsol": -2.0, "HSE06": -4.0, "DD-PBE0": -4.1, "r²SCAN's_slowest_and_fastest_cells": [-5.7, -1.6]}}, "by_cell": {"cell 1": {"search": "210 pulls and 17 bands met 87 sites and 14 converged saddles, in 6,438 force calls, of which the last 3,803 gained little or nothing.", "barrier_eV": {"r²SCAN": 1.96, "r²SCAN+rVV10": 1.97, "PBEsol": 1.85, "HSE06": 1.94, "DD-PBE0": 1.95}, "r²SCAN": {"lowest_site": {"film's_bonds_changed": "none", "neighbours_Å": "O 2.02, O 2.09, O 2.11, O 2.13, Hf 2.64, La 2.93", "guest's_Bader_charge_e": 0.64, "cell's_moment_μB": 1.0, "guest's_Hirshfeld_moment_μB": 0.86, "highest_filled_level": {"over_the_film's_valence_edge_eV": 1.7, "share_on_the_guest": 0.67}, "lowest_empty_level": {"over_the_film's_valence_edge_eV": 2.96, "share_on_the_guest": 0.7}, "film's_strain_energy_eV": 1.49, "atoms_within_3.6_Å_of_the_guest_xyz": "O 0.23 1.57 1.25; O -2.00 -0.49 0.36; O -0.05 -1.76 -1.15; O 1.90 0.38 -0.88; Hf 1.93 -1.74 -0.47; La -1.79 -0.28 -2.31; O 2.67 -0.83 1.32; La -1.01 -2.70 1.35; O -0.07 1.35 -2.98; La 1.88 2.85 -0.19; La -1.85 2.68 1.16; O -2.50 2.03 -1.49"}, "highest_top": {"distance_from_the_lowest_site_Å": 4.2, "film's_bonds_changed_since_then": {"broken": {"La–O": 1}}, "neighbours_Å": "O 2.05, O 2.17, O 2.17, O 2.19, La 2.62", "guest's_Bader_charge_e": 0.67, "cell's_moment_μB": 1.0, "guest's_Hirshfeld_moment_μB": 0.75, "highest_filled_level": {"over_the_film's_valence_edge_eV": 2.07, "share_on_the_guest": 0.64}, "lowest_empty_level": {"over_the_film's_valence_edge_eV": 3.15, "share_on_the_guest": 0.58}, "film's_strain_energy_eV": 2.0, "atoms_within_3.6_Å_of_the_guest_xyz": "O -1.05 1.71 -0.42; O 1.06 1.09 1.54; O 0.25 -0.41 -2.12; O -0.49 -1.82 1.12; La 2.08 -1.35 -0.87; La -0.17 -0.26 2.93; O -2.59 0.08 1.43; La -1.80 0.52 -2.49; Hf -2.85 1.98 0.61"}, "hops": [{"top_eV": 1.23, "neighbours_at_the_top_Å": "O 2.00, O 2.03, O 2.52, La 2.74", "next_site_eV": 0.95, "neighbours_there_Å": "O 2.03, O 2.03, O 2.03, La 2.71", "guest_moves_Å": 2.9, "film's_largest_move_Å": 0.6, "lesser_sites_passed": 1}, {"top_eV": 1.32, "neighbours_at_the_top_Å": "O 2.02, O 2.04, O 2.08, La 2.76", "next_site_eV": 0.53, "neighbours_there_Å": "O 2.01, O 2.08, O 2.11, O 2.12, La 2.79", "guest_moves_Å": 1.9, "film's_largest_move_Å": 0.5}, {"top_eV": 1.96, "neighbours_at_the_top_Å": "O 2.05, O 2.17, O 2.17, O 2.19, La 2.62", "next_site_eV": 0.47, "neighbours_there_Å": "O 1.95, O 2.06, O 2.09, O 2.25, La 2.84", "guest_moves_Å": 2.8, "film's_largest_move_Å": 1.1, "lesser_sites_passed": 1}, {"top_eV": 1.45, "neighbours_at_the_top_Å": "O 2.05, O 2.10, O 2.16, O 2.64", "next_site_eV": 0.99, "neighbours_there_Å": "O 2.11, O 2.12, O 2.16, O 2.41, O 2.43", "guest_moves_Å": 1.8, "film's_largest_move_Å": 1.1, "lesser_sites_passed": 1}, {"top_eV": 1.47, "neighbours_at_the_top_Å": "O 2.08, O 2.10, O 2.27, O 2.50, Hf 2.71, La 3.33", "next_site_eV": 0.42, "neighbours_there_Å": "O 1.96, O 2.09, O 2.15, O 2.18", "guest_moves_Å": 2.8, "film's_largest_move_Å": 1.6, "lesser_sites_passed": 3}, {"top_eV": 1.63, "top_is": "a site with next to no barrier beside it", "neighbours_at_the_top_Å": "O 2.01, O 2.02, O 2.09, O 2.29, La 2.76", "next_site_eV": 1.63, "neighbours_there_Å": "O 2.01, O 2.02, O 2.09, O 2.29, La 2.76", "guest_moves_Å": 1.0, "film's_largest_move_Å": 0.6}], "film's_bonds_changed_at_the_end": {"broken": {"Hf–O": 1, "La–O": 6}, "made": {"La–O": 4}}, "lasting_change_in_the_film_eV": 0.57}}, "cell 2": {"search": "6 paths that a learned potential proposed, 167 pulls and 14 bands met 125 sites and 30 converged saddles, in 8,642 force calls, of which the last 4,135 gained little or nothing.", "barrier_eV": {"r²SCAN": 2.5, "r²SCAN+rVV10": 2.49, "PBEsol": 2.16, "HSE06": 2.6, "DD-PBE0": 2.62}, "r²SCAN": {"lowest_site": {"film's_bonds_changed": {"broken": {"Hf–O": 1, "La–O": 5}, "made": {"La–O": 5}}, "neighbours_Å": "O 2.01, O 2.10, O 2.16, O 2.18, La 2.85, La 3.00", "guest's_Bader_charge_e": 0.66, "cell's_moment_μB": 1.0, "guest's_Hirshfeld_moment_μB": 0.87, "highest_filled_level": {"over_the_film's_valence_edge_eV": 1.9, "share_on_the_guest": 0.69}, "lowest_empty_level": {"over_the_film's_valence_edge_eV": 3.02, "share_on_the_guest": 0.71}, "film's_strain_energy_eV": 1.7, "atoms_within_3.6_Å_of_the_guest_xyz": "O 0.84 -1.10 1.45; O -0.58 1.45 -1.40; O 0.55 1.63 1.30; O -0.34 -1.89 -1.03; La 0.42 -0.48 -2.77; La -1.38 -0.62 2.55; La 1.78 2.26 -0.83; Hf 1.97 0.34 2.45; O -2.69 1.07 1.43; O 3.09 0.79 0.75; O -2.37 -2.12 0.83; La -1.61 2.86 0.50; O 2.64 0.39 -2.13"}, "highest_top": {"distance_from_the_lowest_site_Å": 8.1, "film's_bonds_changed_since_then": {"broken": {"La–O": 6}, "made": {"Hf–O": 1, "La–O": 6}}, "neighbours_Å": "O 1.96, O 2.04, O 2.09, La 2.66, La 2.73", "guest's_Bader_charge_e": 0.61, "cell's_moment_μB": 1.0, "guest's_Hirshfeld_moment_μB": 0.71, "highest_filled_level": {"over_the_film's_valence_edge_eV": 1.25, "share_on_the_guest": 0.64}, "lowest_empty_level": {"over_the_film's_valence_edge_eV": 2.36, "share_on_the_guest": 0.56}, "film's_strain_energy_eV": 1.89, "atoms_within_3.6_Å_of_the_guest_xyz": "O -1.70 -0.95 0.16; O 1.32 0.85 -1.30; O 1.61 -0.54 1.21; La 0.25 2.64 0.16; La 0.20 -2.65 0.62; O -1.18 1.61 2.02; Hf 2.83 -0.20 -0.40; O -2.06 2.09 -0.41; O -0.25 -2.25 -1.97; Hf -2.77 0.72 0.91; La 0.12 -0.09 -3.15; O 2.52 -2.17 -1.01"}, "hops": [{"top_eV": 1.47, "neighbours_at_the_top_Å": "O 1.93, O 2.06, O 2.18, O 2.49, La 2.86", "next_site_eV": 0.25, "neighbours_there_Å": "O 2.00, O 2.08, O 2.19, O 2.25, La 2.81", "guest_moves_Å": 5.0, "film's_largest_move_Å": 1.6, "lesser_sites_passed": 6}, {"top_eV": 1.82, "neighbours_at_the_top_Å": "O 1.92, O 1.99, La 2.74, La 2.86", "next_site_eV": 1.53, "neighbours_there_Å": "O 2.02, O 2.13, O 2.16, O 2.17, O 2.56, La 2.69", "guest_moves_Å": 2.5, "film's_largest_move_Å": 0.9, "lesser_sites_passed": 2}, {"top_eV": 2.5, "neighbours_at_the_top_Å": "O 1.96, O 2.04, O 2.09, La 2.66, La 2.73", "next_site_eV": 0.71, "neighbours_there_Å": "O 2.00, O 2.05, O 2.06, O 2.12, La 2.78", "guest_moves_Å": 2.7, "film's_largest_move_Å": 1.4, "lesser_sites_passed": 1}, {"top_eV": 1.67, "neighbours_at_the_top_Å": "O 2.01, O 2.08, O 2.17, O 2.63, La 2.91, La 2.95", "next_site_eV": 0.85, "neighbours_there_Å": "O 2.04, O 2.14, O 2.15, O 2.18, La 2.66, La 2.75", "guest_moves_Å": 2.1, "film's_largest_move_Å": 0.6, "lesser_sites_passed": 1}, {"top_eV": 2.06, "neighbours_at_the_top_Å": "O 2.00, O 2.15, O 2.19, O 2.42, La 2.82", "next_site_eV": 0.36, "neighbours_there_Å": "O 1.96, O 2.02, O 2.08, O 2.15, La 3.40", "guest_moves_Å": 1.8, "film's_largest_move_Å": 0.8, "lesser_sites_passed": 1}, {"top_eV": 1.42, "neighbours_at_the_top_Å": "O 2.00, O 2.07, O 2.31, O 2.39, O 2.51, Hf 2.63", "next_site_eV": 0.55, "neighbours_there_Å": "O 2.04, O 2.17, O 2.17, O 2.23, O 2.53, Hf 2.62", "guest_moves_Å": 2.5, "film's_largest_move_Å": 1.2, "lesser_sites_passed": 2}], "film's_bonds_changed_at_the_end": {"broken": {"La–O": 4}, "made": {"Hf–O": 1, "La–O": 4}}, "lasting_change_in_the_film_eV": 0.08}}}, "doubts": ["Some of these results are doubtful; see the notes after them."], "notes_on_the_results": {"doubts": ["In cell 1 the guest leaves the film damaged, so a lower way probably exists, which may be a collective one."]}, "run_times": ["further relaxations at one charge, in r²SCAN at the searches' cutoff, in our DFT code, 2 runs (111 atoms): 221 to 247 s each on one H100.", "a stretch of the search for hops, in r²SCAN at the searches' cutoff, in our DFT code, 3 runs (111 atoms): 1,378 to 3,103 s each on one H100.", "single points in r²SCAN, with the search for lower states, in our DFT code, 8 runs (110 to 111 atoms): 121 to 1,915 s each on 8 vCPUs (AMD EPYC 9755).", "single points in r²SCAN, then r²SCAN+rVV10, then PBEsol, with the search for lower states, in our DFT code, 4 runs (111 atoms): 488 to 975 s each on 8 vCPUs (AMD EPYC 9755).", "single points in HSE06, then DD-PBE0, with the search for lower states, in our DFT code, 4 runs (111 atoms): 51 to 95 s each on one H100.", "relaxations of the film with the guest taken out, in r²SCAN at the searches' cutoff, in our DFT code, 2 runs (110 atoms): 372 to 517 s each on 4 vCPUs (AMD EPYC 9755).", "searches for saddles and their ends with a learned potential, and not DFT, 2 runs (111 atoms): 430 to 542 s each on one shared H100.", "saddles from proposed paths, in r²SCAN at the searches' cutoff, in our DFT code (111 atoms): 448 s on one H100.", "bands that could complete a lower chain, in r²SCAN at the searches' cutoff, in our DFT code (111 atoms): 210 s on one H100."]}